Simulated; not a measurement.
{"material": "amorphous SiO₂/largely crystalline HfO₂ with an oxide layer of 75% Ba and 25% Ta", "family": "dipole layers between amorphous silica and largely crystalline hafnia", "design": {"dopant": "Ta", "codopant": "Ba", "share": 75}, "added_cations_1e14_per_cm2": {"Ba": 5.44, "Ta": 1.81}, "method": "Learned potentials made this structure. NEP89 quenched the two films, and PET-MAD relaxed them, and then, with every mass set to 25 u, melted the middle of the stack at 5000 K, held it at 3200 K for 4.5 ps, cooled it to 1400 K in 9 ps and then to 100 K, and relaxed it. r²SCAN at 500 eV (PAW, Γ point, dipole correction) then relaxed it for up to 12 steps, towards 0.12 eV/Å. Atoms tagged 0 stayed where the potentials put them, and those tagged 2 moved as one body. The undoped stacks' and crystalline oxides' values were calculated beforehand in the DFT code, with the same PAW files. A threshold shift is the vacuum step of a blank, which is the same stack with a layer of HfO₂, less this stack's.", "check_against_measurements": "This method missed its check: for six elements, differences between mean shifts were 0.32 V off, where 0.25 was allowed and predicting no change gives 0.44. That supports a large change's direction, and not its size. The other quantities are unchecked. No measured shift was compared for Ba.", "limits": "There is no silicon channel, gate metal or fixed charge, and the layer was put at the interface by hand. The potentials have no explicit long-range electrostatics. PET-MAD's energies favour large dipoles more than r²SCAN's do, so it probably exaggerates differences between layers. The slab's free faces can set its gap. The melt's height is fixed by an assumed volume for each oxide, which the added thickness mostly repeats.", "note": "This is one small glass. Its step scatters from glass to glass by 0.6 to 1.2 V, depending on the layer, so only the mean of many is a prediction. A state's shares are as the DFT code divides it among the atoms, and another division would give other shares.", "zero_of_the_shifts": "The blank only adds HfO₂ to HfO₂, which should shift nothing, yet its vacuum step lies 0.26 ± 0.05 V from that of the stack with no layer, for an unknown cause. So the zero of these shifts is unsure by about that much, and those from the blank were mostly more negative than the measured ones.", "threshold_shift_of_all_cells_V": {"mean": -1.09, "standard_error": 0.079, "cells": 127, "mean_from_the_stack_with_no_layer": -0.825}, "r2SCAN": {"vacuum_step_hafnia_less_silica_eV": -0.649, "slab_gap_eV": 3.796, "highest_filled_state_shares": {"O": 0.96, "Si": 0.0, "Hf": 0.04, "Ba": 0.0, "Ta": 0.0}, "lowest_empty_state_shares": {"O": 0.4, "Si": 0.0, "Hf": 0.59, "Ba": 0.0, "Ta": 0.0}, "threshold_shift_V": -0.747, "largest_force_left_eV_per_angstrom": 0.114, "dopants": {"Ba": {"effective_coordination_number": 5.01, "oxygen_bond_angstrom": 2.695, "share_of_its_oxygens_on_Si": 0.79, "share_of_its_oxygens_on_Hf": 0.42}, "Ta": {"effective_coordination_number": 4.64, "oxygen_bond_angstrom": 1.924, "share_of_its_oxygens_on_Si": 0.22, "share_of_its_oxygens_on_Hf": 0.56}}, "Si_O_Si_bridges": 39, "oxygens_on_one_Si": 18, "O_O_bonds": 0}, "structure_from_the_learned_potentials": {"cell_angstrom": [10.5, 10.5, 30.0], "elements": "O O Si O Si O O O O O Si Si O O O O O O O Si O O Si O O O O O Si O O O O Si O Si O Si O O Si O O O Si O O O Si O Si Si Si Si Si O O O O O O O O O Si Si Si Si O Si O Si O O O Hf O O O O O O O Hf Hf O O O O O Hf Hf O O O O O O Hf Hf O O Hf O Hf O O Hf Hf O Hf Hf O O Hf O Hf O O Hf O O O O O O Hf O Hf O O Hf O O O Hf O Hf Hf O O Hf Hf O Ba O Ba O O Ta Ba Ba Ba O O O O O Ta O O Ba O", "tags": "1110110010000111110001001100101010111010100110110100000000110000011111112122121211122221112122111121111112211221122212222121222211221112112221121111111111111111111", "positions_angstrom": [[3.547, 1.706, 12.796], [10.208, 4.68, 9.601], [2.121, 1.529, 12.052], [2.556, 7.418, 8.796], [1.323, 0.665, 9.396], [8.106, 1.912, 13.615], [2.048, 0.667, 7.969], [3.734, 3.728, 6.035], [1.308, 9.606, 9.925], [0.396, 8.59, 7.751], [4.088, 7.032, 8.445], [5.14, 9.681, 6.916], [4.251, 5.845, 7.358], [1.423, 3.063, 11.932], [3.775, 8.493, 16.738], [7.808, 4.306, 12.487], [0.328, 7.305, 10.086], [0.883, 5.53, 11.859], [7.866, 5.01, 7.646], [4.957, 4.532, 6.719], [5.914, 10.472, 8.118], [8.168, 0.015, 9.479], [1.022, 4.642, 8.609], [4.654, 8.32, 7.655], [8.501, 2.19, 10.983], [6.424, 8.807, 10.276], [7.579, 8.41, 7.947], [7.849, 2.363, 8.385], [0.112, 1.437, 17.469], [9.134, 9.117, 5.874], [0.225, 10.326, 17.2], [1.551, 3.405, 7.697], [7.099, 4.485, 9.97], [1.189, 8.236, 9.099], [4.89, 5.298, 14.173], [10.304, 5.911, 10.68], [2.753, 3.929, 14.497], [7.139, 3.821, 8.465], [4.542, 8.391, 12.061], [9.204, 5.132, 5.503], [2.1, 4.457, 11.364], [6.347, 9.361, 5.841], [3.873, 10.435, 6.243], [2.182, 4.76, 9.735], [3.436, 5.349, 14.891], [7.524, 7.031, 5.76], [6.428, 6.495, 11.749], [2.333, 1.343, 10.43], [2.306, 0.413, 6.385], [5.338, 2.458, 14.732], [7.704, 5.474, 6.097], [7.001, 9.549, 8.941], [0.225, 5.644, 5.891], [2.143, 3.384, 6.155], [7.676, 8.526, 6.321], [5.615, 3.677, 7.936], [6.231, 4.824, 5.691], [2.024, 1.841, 5.652], [4.842, 6.773, 9.818], [10.344, 1.364, 9.284], [0.423, 7.21, 5.435], [0.58, 5.734, 7.484], [1.295, 9.807, 5.719], [1.266, 4.502, 5.326], [0.193, 8.676, 6.159], [5.496, 7.659, 11.023], [7.472, 5.352, 11.268], [8.734, 1.524, 9.534], [8.841, 6.223, 11.215], [7.608, 2.638, 12.299], [6.03, 2.502, 12.001], [5.341, 9.147, 16.728], [9.134, 6.876, 22.839], [9.543, 7.219, 18.735], [7.385, 9.629, 24.613], [5.637, 8.34, 24.233], [3.706, 0.285, 21.022], [2.139, 4.356, 22.65], [0.67, 3.232, 20.422], [3.888, 1.946, 24.672], [10.471, 2.238, 16.109], [7.735, 5.862, 20.956], [3.749, 5.347, 16.544], [9.141, 3.097, 24.238], [0.386, 0.512, 23.139], [5.642, 4.348, 22.653], [0.39, 1.946, 24.666], [6.739, 4.618, 16.727], [0.491, 8.358, 20.715], [5.85, 4.551, 19.569], [9.135, 8.341, 24.232], [10.317, 5.734, 17.53], [3.882, 9.63, 24.607], [7.386, 7.188, 24.66], [3.431, 3.089, 20.409], [1.95, 10.148, 19.288], [3.802, 5.74, 21.046], [0.999, 7.516, 16.967], [7.386, 5.757, 23.133], [4.618, 3.415, 13.23], [6.95, 8.187, 20.383], [1.508, 1.923, 18.215], [5.669, 9.918, 20.219], [0.372, 0.747, 21.069], [2.05, 4.751, 20.34], [3.884, 7.19, 24.659], [3.886, 4.386, 24.605], [2.025, 1.587, 20.118], [0.446, 8.864, 18.524], [0.382, 9.632, 24.604], [3.885, 5.759, 23.133], [9.186, 4.319, 20.473], [4.404, 8.281, 20.619], [7.39, 1.944, 24.674], [3.887, 0.512, 23.145], [0.388, 4.387, 24.601], [5.552, 6.628, 20.292], [5.64, 9.599, 22.655], [2.137, 6.879, 22.835], [5.641, 3.094, 24.24], [2.139, 1.626, 22.851], [2.325, 7.686, 19.037], [5.636, 6.873, 22.843], [4.677, 6.503, 18.468], [2.134, 9.602, 22.649], [9.139, 4.351, 22.65], [2.139, 3.098, 24.235], [5.64, 1.623, 22.858], [2.489, 8.894, 20.716], [7.339, 0.262, 21.116], [9.137, 1.627, 22.854], [7.388, 0.509, 23.146], [2.552, 6.693, 14.94], [3.545, 4.687, 11.909], [5.674, 1.397, 19.568], [2.135, 8.342, 24.229], [9.678, 5.498, 15.744], [5.636, 2.903, 20.67], [0.386, 5.761, 23.128], [7.391, 4.385, 24.608], [9.13, 9.602, 22.653], [8.987, 7.825, 20.591], [9.018, 0.972, 20.298], [0.387, 7.191, 24.655], [7.292, 6.278, 14.84], [9.17, 9.62, 19.506], [5.791, 0.13, 13.367], [7.823, 2.825, 20.678], [9.2, 4.511, 18.565], [5.227, 4.642, 17.698], [3.092, 1.626, 15.965], [10.37, 3.596, 14.129], [7.106, 1.931, 16.518], [4.654, 2.943, 17.563], [6.343, 8.151, 15.992], [0.278, 5.676, 21.012], [5.203, 0.018, 15.87], [5.656, 9.504, 18.286], [2.832, 7.008, 17.333], [9.304, 1.644, 18.456], [1.328, 0.374, 12.787], [2.13, 8.375, 12.932], [1.723, 5.255, 18.359]]}, "structure_after_r2SCAN": {"cell_angstrom": [10.5, 10.5, 30.0], "elements": "O O Si O Si O O O O O Si Si O O O O O O O Si O O Si O O O O O Si O O O O Si O Si O Si O O Si O O O Si O O O Si O Si Si Si Si Si O O O O O O O O O Si Si Si Si O Si O Si O O O Hf O O O O O O O Hf Hf O O O O O Hf Hf O O O O O O Hf Hf O O Hf O Hf O O Hf Hf O Hf Hf O O Hf O Hf O O Hf O O O O O O Hf O Hf O O Hf O O O Hf O Hf Hf O O Hf Hf O Ba O Ba O O Ta Ba Ba Ba O O O O O Ta O O Ba O", "tags": "1110110010000111110001001100101010111010100110110100000000110000011111112122121211122221112122111121111112211221122212222121222211221112112221121111111111111111111", "positions_angstrom": [[3.528, 1.709, 12.81], [10.215, 4.662, 9.605], [2.119, 1.554, 12.035], [2.556, 7.418, 8.796], [1.328, 0.668, 9.401], [8.086, 1.883, 13.602], [2.048, 0.667, 7.969], [3.734, 3.728, 6.035], [1.308, 9.606, 9.925], [0.396, 8.59, 7.751], [4.088, 7.032, 8.445], [5.14, 9.681, 6.916], [4.251, 5.845, 7.358], [1.439, 3.091, 11.893], [3.745, 8.458, 16.689], [7.716, 4.277, 12.502], [0.296, 7.3, 10.056], [0.932, 5.559, 11.837], [7.866, 5.01, 7.646], [4.957, 4.532, 6.719], [5.914, 10.472, 8.118], [8.176, 0.014, 9.466], [1.022, 4.642, 8.609], [4.654, 8.32, 7.655], [8.5, 2.198, 10.977], [6.428, 8.807, 10.269], [7.579, 8.41, 7.947], [7.849, 2.363, 8.385], [0.007, 1.424, 17.454], [9.134, 9.117, 5.874], [0.12, 10.316, 17.168], [1.551, 3.405, 7.697], [7.105, 4.491, 9.966], [1.189, 8.236, 9.099], [4.878, 5.301, 14.144], [10.322, 5.902, 10.677], [2.733, 3.945, 14.444], [7.139, 3.821, 8.465], [4.547, 8.392, 12.061], [9.204, 5.132, 5.503], [2.136, 4.477, 11.341], [6.347, 9.361, 5.841], [3.873, 10.435, 6.243], [2.193, 4.788, 9.712], [3.412, 5.366, 14.834], [7.524, 7.031, 5.76], [6.452, 6.514, 11.738], [2.354, 1.345, 10.418], [2.306, 0.413, 6.385], [5.36, 2.5, 14.705], [7.704, 5.474, 6.097], [7.001, 9.549, 8.941], [0.225, 5.644, 5.891], [2.143, 3.384, 6.155], [7.676, 8.526, 6.321], [5.615, 3.677, 7.936], [6.231, 4.824, 5.691], [2.024, 1.841, 5.652], [4.846, 6.777, 9.816], [10.351, 1.367, 9.286], [0.423, 7.21, 5.435], [0.58, 5.734, 7.484], [1.295, 9.807, 5.719], [1.266, 4.502, 5.326], [0.193, 8.676, 6.159], [5.498, 7.665, 11.02], [7.468, 5.339, 11.278], [8.737, 1.524, 9.533], [8.87, 6.161, 11.266], [7.574, 2.598, 12.286], [6.008, 2.426, 11.963], [5.262, 9.211, 16.688], [9.026, 6.834, 22.818], [9.46, 7.184, 18.69], [7.277, 9.587, 24.592], [5.529, 8.298, 24.212], [3.578, 0.254, 20.997], [2.031, 4.314, 22.628], [0.569, 3.216, 20.396], [3.78, 1.904, 24.651], [10.304, 2.249, 16.115], [7.669, 5.824, 20.93], [3.69, 5.35, 16.499], [9.033, 3.055, 24.216], [0.278, 0.47, 23.118], [5.534, 4.306, 22.632], [0.282, 1.904, 24.645], [6.691, 4.716, 16.7], [0.407, 8.31, 20.672], [5.772, 4.551, 19.553], [9.027, 8.299, 24.211], [10.241, 5.694, 17.502], [3.774, 9.588, 24.586], [7.278, 7.146, 24.639], [3.319, 3.074, 20.37], [1.813, 10.145, 19.27], [3.692, 5.717, 21.023], [0.926, 7.489, 16.923], [7.278, 5.715, 23.112], [4.63, 3.404, 13.196], [6.862, 8.149, 20.362], [1.407, 1.92, 18.184], [5.578, 9.881, 20.194], [0.268, 0.718, 21.056], [1.959, 4.734, 20.326], [3.776, 7.148, 24.638], [3.778, 4.343, 24.584], [1.908, 1.571, 20.096], [0.344, 8.842, 18.48], [0.274, 9.589, 24.583], [3.777, 5.717, 23.112], [9.1, 4.257, 20.444], [4.303, 8.255, 20.6], [7.282, 1.902, 24.653], [3.779, 0.47, 23.124], [0.28, 4.345, 24.58], [5.459, 6.615, 20.289], [5.532, 9.557, 22.634], [2.029, 6.836, 22.814], [5.533, 3.052, 24.219], [2.031, 1.584, 22.83], [2.252, 7.721, 18.981], [5.528, 6.83, 22.822], [4.589, 6.499, 18.456], [2.026, 9.56, 22.628], [9.031, 4.309, 22.629], [2.031, 3.056, 24.214], [5.532, 1.581, 22.837], [2.386, 8.891, 20.685], [7.23, 0.219, 21.097], [9.029, 1.585, 22.832], [7.28, 0.467, 23.125], [2.529, 6.704, 14.841], [3.594, 4.687, 11.853], [5.549, 1.361, 19.577], [2.027, 8.3, 24.208], [9.612, 5.476, 15.707], [5.538, 2.892, 20.644], [0.278, 5.719, 23.106], [7.283, 4.343, 24.587], [9.022, 9.56, 22.632], [8.913, 7.75, 20.564], [8.915, 0.896, 20.289], [0.279, 7.149, 24.634], [7.243, 6.35, 14.806], [9.084, 9.564, 19.497], [5.767, 0.089, 13.468], [7.714, 2.787, 20.652], [9.124, 4.478, 18.534], [5.182, 4.684, 17.671], [3.052, 1.747, 16.006], [10.337, 3.569, 14.096], [7.121, 2.017, 16.485], [4.674, 2.963, 17.549], [6.29, 8.36, 15.803], [0.163, 5.654, 20.991], [5.044, 0.128, 15.939], [5.616, 9.45, 18.257], [2.76, 7.004, 17.302], [9.222, 1.615, 18.474], [1.271, 0.42, 12.738], [2.091, 8.405, 12.901], [1.662, 5.247, 18.338]]}, "run_times": ["melt and quench of 2 cells with the learned potential PET-MAD, 64 runs (163 atoms): 2,052 to 5,131 s each on 4 vCPUs (AMD EPYC, Intel Xeon).", "r²SCAN relaxation, 128 runs (163 atoms): 124 to 1,197 s each on 16 vCPUs (AMD EPYC, Intel Xeon).", "HSE06 single point, 4 runs (163 atoms): 412 to 1,347 s each on 16 vCPUs (AMD EPYC, Intel Xeon)."]}